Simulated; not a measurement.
{"formula": "YTaGa", "space_group": "P4/nmm", "property": "optical response and colour of a metal", "method": {"name": "r²SCAN", "program": "dft", "known_error": "In our tests on 21 metals, its reflectance near 633 nm missed the measured one by 4 percentage points in the median, but by 19 to 28 in copper, TiN and AuAl₂, and in an earlier test by 38 in VN."}, "notes": ["The spectrum is that of independent particles, without local fields or spin–orbit coupling. The free electrons' damping isn't calculated, but taken as 0.1 eV. The transitions between bands are smeared by 0.1 eV, and their lifetimes, which would smooth peaks and dips, are left out.", "A reflectance is a flat surface's at normal incidence, and the colour is that of its mirror reflection in daylight. They and ε are means over polarisations. The film is free-standing and has that mean ε, and the sunlight is AM1.5G. The sphere is far smaller than the wavelength, and a value for a range is a mean over photon energy.", "The lowest plasmon is taken as the first energy at which ε₁ rises through zero with an ε₂ under 2, or under 5 if that zero is sharp. The strongest peak of energy loss can lie far higher. Over 8 eV ε₁ often grazes zero, so the plasmon can be many eV wide, and another zero could have counted. Its energy hasn't been tested against measurement."], "values": {"unscreened_plasma_energy_of_free_electrons_eV": 3.45, "least_unscreened_plasma_energy_over_polarisations_eV": 0.99, "polarisation_of_plasmon_and_onset": "across c", "lowest_plasmon_eV": 15.71, "interband_onset_eV": null, "reflectance_percent": {"450 nm": 44, "550 nm": 50, "633 nm": 56, "650 nm": 57}, "permittivity_at_633_nm": {"ε1": -2.5, "ε2": 19}, "interband_ε2": {"0.5 eV": 30, "0.75 eV": 27, "1 eV": 24, "1.25 eV": 24, "1.5 eV": 30, "2 eV": 18, "3 eV": 13, "5 eV": 7.0}, "plasmonic_quality_−ε1/ε2_at_633_nm": 0.13, "colour_CIELAB": {"L*": 76, "a*": 2, "b*": 6, "C*": 6}, "sunlight_absorbed_by_an_opaque_piece_percent": 46, "daylight_through_a_10_nm_film_percent": 28, "width_of_hyperbolic_range_eV": 0.11, "absorption_of_a_small_sphere_in_water_um2_per_um3": {"400 to 700 nm": 17, "700 to 1350 nm": 4.7}, "mean_interband_ε2_from_800_to_2500_nm": 27}, "structure": {"origin_choice": 2, "cell": {"a": 4.042, "c": 7.996}, "sites": [["Y", "2c", 0.25, 0.25, 0.3373], ["Ta", "2a", 0.75, 0.25, 0], ["Ga", "2c", 0.25, 0.25, 0.7545]], "relaxed_in": "r²SCAN", "starting_structure": "a calculated one from the Alexandria database"}, "ground_state": {"method": "r²SCAN", "program": "dft", "energy_above_hull_meV_per_atom": 82, "magnetic_order": "none"}, "notes_on_the_results": {"notes": ["The free electrons' plasma energy is 3.45 eV (4.2 across c and 1.0 along c). The plasmon is given for light polarised across c, where the crystal conducts best. That polarisation's ε₁ first rises through zero at 1.01 eV, but with an ε₂ of 23 that is too damped to count as a plasmon. The lowest zero that is sharp, or has little loss, is the plasmon at 15.71 eV.", "Up to 8 eV, the mean ε₂ of the transitions between bands has local peaks of 32 at 0.6 eV, 30 at 1.5 eV and 9.6 at 6.8 eV. For light polarised across c, the ε₂ of the transitions between bands is already over 1 at 0.3 eV, the lowest energy that is looked at, so no onset is given. A clear window, in which it stays under 1 just above the plasmon, is looked for only where the plasmon lies under 5 eV.", "At 633 nm, depending on the polarisation, it reflects 54% across c and 58% along c, a contrast of 3 points by the unrounded values.", "The absorption of a small sphere of it in water has no strong, clear peak between 0.5 and 5 eV, but rises to 51 μm² per μm³ by 5 eV. The sphere's plasmon needs ε₁ near −3.5 and a small ε₂.", "From 0.3 eV, the lowest energy that is looked at, to 0.41 eV the crystal is hyperbolic: ε₁ is negative for one polarisation and positive for another, and in both larger in size than ε₂. The loss matters least at 0.31 eV, where ε is −115 + 69i across c and 37 + 22i along c. Its upper end is set by the negative ε₁, and just beyond it ε is −47 + 48i across c."]}, "run_times": {"this_property": ["r²SCAN single point with independent-particle optics (6 atoms, 486 k-points, 96 bands, k·p interpolation between the k-points): 86 s on 4 vCPUs (Intel Xeon)."]}}